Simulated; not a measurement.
{"formula": "CsKHgCl4", "space_group": "P2_1/m", "property": "band gap", "method": {"name": "HSE06, without phonons or spin–orbit coupling, but for the values that name the coupling", "program": "dft"}, "notes": ["The change that spin–orbit coupling makes to the gap is from HSE06 made self-consistent with it.", "Coordinates of k are in the reciprocal axes of the conventional cell."], "values": {"band_gap_eV": 4.16, "gap_type": "indirect, but nearly direct", "valence_top_at": "zone-boundary point k = (0.5, 0, 0)", "conduction_bottom_at": "Γ", "least_direct_gap_eV": 4.17, "least_direct_gap_at": "Γ", "band_gap_with_spin_orbit_eV": 4.15, "gap_type_with_spin_orbit": "direct, or nearly so", "least_direct_gap_with_spin_orbit_eV": 4.15}, "structure": {"cell": {"a": 7.23, "b": 7.126, "c": 9.328, "beta": 108.24}, "sites": [["Cs", "2e", 0.2523, 0.25, 0.4432], ["K", "2e", 0.275, 0.25, 0.9423], ["Hg", "2e", 0.7329, 0.25, 0.8244], ["Cl", "2e", 0.9096, 0.25, 0.6335], ["Cl", "2e", 0.9436, 0.25, 0.09], ["Cl", "4f", 0.5138, 0.0124, 0.2298]], "relaxed_in": "r²SCAN+rVV10", "starting_structure": "a calculated one from the Alexandria database"}, "ground_state": {"method": "r²SCAN+rVV10", "program": "dft", "energy_above_hull_meV_per_atom": 37, "band_gap_eV": 3.27, "band_gap_with_spin_orbit_eV": 3.26, "magnetic_order": "none"}, "notes_on_the_results": {"on_the_method": {"known_error": "In our tests on ten ionic halides to which it gave 4 to 6 eV, HSE06 was 1.1 to 2.6 eV narrower than the measured band gap."}}, "run_times": {"this_property": ["HSE06 single point with band energies, 2 runs (14 atoms): 16 s (12 k-points, bands at 1 k-point) and 22 s (18 k-points, bands at 4 k-points) on 16 vCPUs (Intel Xeon).", "HSE06+SOC single point with band energies (14 atoms, 12 k-points, bands at 1 k-point): 66 s on 32 vCPUs (Intel Xeon).", "Together these used 45 vCPU-minutes."]}}